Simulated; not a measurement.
{"formula": "ScPtSi2", "space_group": "Pnma", "property": "plasma frequency and Fermi velocity", "method": {"name": "r²SCAN", "program": "The DFT code and BoltzTraP2 26.3.1", "known_error": "In our tests on 28 metals, its plasma frequencies missed the measured ones by 13% in the median and were mostly too high, most of all in the magnets Fe and FeSn, at 1.7 and 2.6 times the measured."}, "notes": ["BoltzTraP2 interpolated the bands from 147 irreducible k-points. The sums over the Fermi surface are at 300 K, without spin–orbit coupling. The plasma frequency is Drude's, unscreened. All electrons are taken to have one mean free path λ, which isn't calculated. Correlations that make electrons heavier are left out."], "values": {"plasma_frequency_eV": 3.29, "rms_fermi_velocity_1e5_m_per_s": 4.26, "resistivity_times_mean_free_path_1e-16_ohm_m2": 20.7, "lowest_plasma_frequency_eV": 2.06, "highest_plasma_frequency_eV": 4.72, "resistivity_times_mean_free_path_along_best_axis_1e-16_ohm_m2": 10.8, "resistivity_times_mean_free_path_along_worst_axis_1e-16_ohm_m2": 45.2}, "structure": {"cell": {"a": 6.355, "b": 4.094, "c": 10.438}, "sites": [["Sc", "4c", 0.1622, 0.25, 0.1954], ["Pt", "4c", 0.1631, 0.25, 0.8833], ["Si", "4c", 0.038, 0.25, 0.6628], ["Si", "4c", 0.3145, 0.25, 0.503]], "relaxed_in": "r²SCAN", "starting_structure": "a calculated one from the Alexandria database"}, "ground_state": {"method": "r²SCAN", "program": "dft", "energy_above_hull_meV_per_atom": 50, "magnetic_order": "none"}, "notes_on_the_results": {"notes": ["The plasma frequency is 4.72 eV along b, 2.45 along c and 2.06 along a, with a root mean square of 3.29. On their own k-mesh, these sums have 0.39 states per eV and atom at the Fermi level.", "The resistivity times λ is 10.8 × 10⁻¹⁶ Ω m² along b, 32.9 along c and 45.2 along a, with a harmonic mean of 20.7."]}, "run_times": {"this_property": ["r²SCAN single point with band energies, 3 runs (16 atoms, 168 k-points): from 9 s (bands at 147 k-points) to 18 s (bands at 320 k-points) on 16 vCPUs, summing to 40 s.", "BoltzTraP2, band interpolation and Boltzmann transport, 2 runs (16 atoms, 8 bands): 3 s (64 irreducible k-points) and 4 s (147 irreducible k-points) on 4 vCPUs (AMD EPYC).", "Together these used 11 vCPU-minutes."]}}